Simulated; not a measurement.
{"formula": "WMoSe4", "space_group": "P-6m2", "property": "Bader charges", "method": {"name": "r²SCAN+rVV10, with Bader's analysis of the density", "program": "our DFT code", "known_error": "In our tests on over 100 crystals, our DFT code's and VASP's mean charges of an element differed by 0.01 e in the median, and by about 0.3 e at most, in perchlorates, where our DFT code's match a calculation with all the electrons."}, "notes": ["Sites are numbered by element in the order of the structure's list, and are given only where an element's atoms differ by 0.05 e or more.", "A Bader charge is not an oxidation state: in a salt it's usually smaller, and in an alloy it also counts how the atoms share the space.", "Our own script averages the atoms' charges, and gives any maximum of the density on a bond between two like atoms of a non-metal or metalloid to those atoms.", "The values leave out spin–orbit coupling."], "caution": "The crystal's structure or ground state is in some doubt; see the notes after the results.", "values": {"mean_charges_e": {"W": 1.17, "Mo": 1.06, "Se": -0.56}, "charges_of_unlike_sites_e": {"Se1": -0.59, "Se2": -0.53}, "mean_basin_volumes_Å3": {"W": 14.2, "Mo": 13.8, "Se": 24.0}}, "structure": {"cell": {"a": 3.305, "c": 13.125}, "sites": [["W", "1a", 0, 0, 0], ["Mo", "1d", "1/3", "2/3", 0.5], ["Se", "2h", "1/3", "2/3", 0.1267], ["Se", "2i", "2/3", "1/3", 0.3737]], "relaxed_in": "r²SCAN+rVV10", "starting_structure": "a calculated one from the Open Quantum Materials Database"}, "ground_state": {"method": "r²SCAN+rVV10", "program": "our DFT code", "energy_above_hull_meV_per_atom": 3, "magnetic_order": "none"}, "notes_on_the_results": {"notes": ["The remaining notes are on the crystal's structure and ground state.", "The crystal's relaxation began in space group Amm2 with 6 atoms in the primitive cell, and ended within 0.03 Å of the higher symmetry of space group P-6m2.", "At its size, the gap in r²SCAN+rVV10 is typically 20 to 40% too narrow, by our tests, and can be under half the real one."]}, "run_times": {"this_property": ["Our DFT code, r²SCAN+rVV10 single point with Bader charges (6 atoms, 363 k-points): 26 s on 4 vCPUs (AMD EPYC)."]}}